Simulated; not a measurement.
{"formula": "LiFeAlF6", "space_group": "P4_2nm", "property": "electric field gradients and quadrupole couplings", "method": {"name": "r²SCAN+U (U = 2.5 eV on Fe)", "program": "dft", "known_error": "In our tests on 74 crystals, none a known magnet or with a U, 83 quadrupole couplings lay typically 10% from the measured ones, but small ones can be far off, and in four salts with nearly degenerate d orbitals Fe's Mössbauer splittings were mostly 1.6 to 3 times too large."}, "notes": ["The gradients are for atoms at rest. Vzz is the tensor's principal value of largest size. A coupling is the size of eQVzz/h, for the isotope's tabulated quadrupole moment Q (Stone, IAEA, INDC(NDS)-0833, 2021). A site's number counts its element's sites in the structure's order.", "The gradients are those of the magnetic state, whose order, uneven filling of the orbitals or slight distortion can give a site a gradient or an asymmetry that the structure's symmetry forbids. Where it makes a site's atoms differ, the largest is given. An NQR line leaves out the hyperfine field of that order, which would split it.", "The remaining notes are on the crystal's structure and ground state.", "In our tests on five chlorides and bromides, the gap in r²SCAN with a U was up to 1.5 eV too narrow. We have tested no fluoride, whose gap may be several eV too narrow.", "r²SCAN+U can choose the wrong magnetic order, or give one to a crystal that really has none."], "caution": "The crystal's structure or ground state is in some doubt; see the notes after the results.", "values": {"sites": {"Li": {"Vzz_1e21_V_per_m2": -0.071, "asymmetry": 0.7, "isotope": "7Li", "quadrupole_coupling_size_MHz": 0.069, "highest_NQR_line_MHz": 0.037}, "Fe": {"Vzz_1e21_V_per_m2": 19.1, "asymmetry": 0.15}, "Al": {"Vzz_1e21_V_per_m2": 0.56, "asymmetry": 0.63, "Vzz_axis": "at right angles to c", "isotope": "27Al", "quadrupole_coupling_size_MHz": 1.98, "highest_NQR_line_MHz": 0.556}, "F1": {"Vzz_1e21_V_per_m2": 7.85, "asymmetry": 0.6}, "F2": {"Vzz_1e21_V_per_m2": -6.45, "asymmetry": 0.75}, "F3": {"Vzz_1e21_V_per_m2": 8.15, "asymmetry": 0.57}}}, "structure": {"cell": {"a": 4.573, "c": 9.033}, "sites": [["Li", "2a", 0, 0, 0], ["Fe", "2a", 0, 0, 0.3276], ["Al", "2a", 0, 0, 0.6616], ["F", "4c", 0.1881, 0.1881, 0.8126], ["F", "4c", 0.1924, 0.1924, 0.5154], ["F", "4c", 0.2212, 0.2212, 0.1588]], "relaxed_in": "r²SCAN+U (U = 2.5 eV on Fe)", "starting_structure": "a calculated one from the Alexandria database"}, "ground_state": {"method": "r²SCAN+U", "program": "dft", "energy_above_hull_meV_per_atom": 0, "magnetic_order": "ferromagnetic", "kind_of_order_is_decided_in_this_method": false}, "notes_on_the_results": {"notes": ["By Löwdin's projections, Al's p orbital along the axis of Vzz holds 0.36 electrons, and the two across it 0.38 each on average. These counts move charge from anions to cations, so they compare only between sites with like neighbours, and to about 0.03 electron. In our tests an imbalance of under 0.2 electron followed the gradient poorly.", "The remaining notes are on the crystal's structure and ground state.", "The magnetic order is undecided, since the lowest states are too close to rank with confidence.", "The electrons with a U may settle in several states, and this is the lowest that a search found in this cell."]}, "run_times": {"this_property": ["r²SCAN+U single point with electric field gradients (18 atoms, 192 k-points, spin-polarised): 1.7 min on 4 vCPUs (Intel Xeon).", "r²SCAN+U single point (18 atoms, 192 k-points, spin-polarised): 1.9 min on 4 vCPUs (Intel Xeon).", "Together these used 14 vCPU-minutes."]}}